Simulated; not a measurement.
{"fragment": "CH2CHCCH", "formula": "C4H4", "face": "IrAl(110)", "about": "Part of a network of reactions for the thermal atomic layer deposition of IrAl on itself. The slab was cut from the crystal at rev-vdW-DF2's lattice (a = 3.006 Å), and is 6.5 Å thick, with its lowest 50% of atoms held and Al and Ir outermost. In rev-vdW-DF2 it had the lowest surface energy, by only 1 to 3%, of 8 endings of 5 low-index faces that aren't polar, each in its smallest cell, at chemical potentials midway between those of the film's equilibria with its two neighbouring solids. In rev-vdW-DF2's tests of this slab with Cl, CO and an adatom, a finer k-mesh than the energies' moved an energy of adsorption by up to 0.04 eV (2.2%), a wider cell (where the site was the same) by 0.02 eV (1.0%), and more held layers by 0.08 eV (4.1%), where the percentages are of those energies' mean size.", "method": "Plane-wave PAW DFT. rev-vdW-DF2 made the structures and vibrations, from starts that learned potentials proposed, and r²SCAN+rVV10, optB88-vdW and RPBE are single points on those structures. optB88-vdW is close kin to rev-vdW-DF2, so their agreement shows little, and RPBE has no dispersion, so it binds large fragments too weakly. A star marks what is adsorbed. Each fragment is alone in its cell on a clean face, where a film that grows is crowded and rough. Energies are electronic, with no zero-point energy unless they say so. The slab is Al32Ir32, with its lowest 32 atoms held, in a cell of 1.02 nm² by 25 Å, with a dipole correction. Its k-mesh is 2×2 shifted for structures and 3×3 for energies, which are extrapolated from a Gaussian smearing of 0.2 eV. Each energy had a search for lower electronic states. rev-vdW-DF2's also tested for a magnet, and the other methods have spin only where it found one. Free molecules and solids were relaxed in rev-vdW-DF2 too, in cells and meshes of their own, and each method has one cutoff for them and the slab. Atoms count as bonded within 1.22 times the sum of their covalent radii plus 0.1 Å, and hollows of different stacking aren't told apart. Wavenumbers are with the slab held still, so by the reduced mass the stretch of a bond to one of its atoms is too low, by up to about half where that atom is much the lighter.", "search": "The learned potential PET-MAD relaxed 112 starts, which were made by docking it at random sites. It then tried 64 changes to the lowest. Another learned potential relaxed 144 more starts. DFT relaxed 5 of the proposed structures.", "known_errors": ["Against 9 binding energies of H, O and small molecules on Ru, Rh and Ir, derived from measurements, the mean absolute error was 0.33 eV (29% of the mean size) in rev-vdW-DF2, 0.49 (43%) in r²SCAN+rVV10, 0.33 (29%) in optB88-vdW and 0.29 (25%) in RPBE. In rev-vdW-DF2, all of them were too strong. RPBE's error is mostly that of NH₃ and two alkanes, which it binds too weakly or not at all. In rev-vdW-DF2, 7 differences between them of over 0.2 eV (0.61 on average) were 25% off, and 100% had the right sign. So rev-vdW-DF2 missed our pass mark (0.2 eV and 25%, with differences under 50% off and 85% right in sign). Trends between faces are barely tested. No measured case had a halogen, a precursor or a large ligand, or was on Mo or a compound.", "A random 75 early fragments were searched again, about three times as hard and from another seed. In rev-vdW-DF2 that found a state over 0.1 eV lower (3% of a mean formation energy) in 6 of them, by at most 0.8 eV. The larger ones among them had had about 50 to 65 starts on PET-MAD, where later ones have 112."], "adsorption_energy_eV": {"reaction": "CH2CHCCH(g) → CH2CHCCH*", "rev-vdW-DF2": -2.94, "r²SCAN+rVV10": -3.34, "optB88-vdW": -2.68, "RPBE": -1.78, "range": "1.56 eV, 58% of their mean size (0.66 eV without RPBE)", "signs": "agree"}, "formation_energy_eV": {"reaction": "4 CH4(g) → CH2CHCCH* + 6 H2(g)", "rev-vdW-DF2": 3.97, "r²SCAN+rVV10": 4.28, "optB88-vdW": 4.12, "RPBE": 5.34, "range": "1.37 eV, 31% of their mean size (0.31 eV without RPBE)", "signs": "agree"}, "desorption": {"about": "Whole, by detailed balance with an ideal gas, assuming that every collision sticks with no barrier, on 15 sites a nm². It may react sooner. The adsorbate's atoms vibrate harmonically on a rigid slab, with imaginary modes and those under 50 cm⁻¹ raised to that, which understates the entropy of what is loosely bound.", "°C": [200, 300, 400], "rev-vdW-DF2_zero_point_change_on_adsorbing_eV": 0.06, "free_energy_of_adsorption_at_10_Pa_eV": {"rev-vdW-DF2": [-1.44, -1.13, -0.82], "r²SCAN+rVV10": [-1.85, -1.54, -1.23], "optB88-vdW": [-1.18, -0.87, -0.57], "RPBE": [-0.28, 0.03, 0.34]}, "log10_rate_constant_per_s": {"rev-vdW-DF2": [-11.3, -5.9, -2.2], "r²SCAN+rVV10": [-15.6, -9.5, -5.2], "optB88-vdW": [-8.5, -3.7, -0.3], "RPBE": [1.1, 4.3, 6.5], "range": [16.7, 13.8, 11.7], "range_without_RPBE": [7.1, 5.8, 4.9]}}, "in_rev-vdW-DF2": {"bonded": "C to 2 Al and 1 Ir (×2); C to 1 Ir (×2)", "bonds_to_the_slab_Å": {"C1–Ir(s)": [2.12], "C1–Al(s)": [2.24, 2.42], "C3–Ir(s)": [2.08], "C3–Al(s)": [2.23, 2.38], "C4–Ir(s)": [2.22], "C6–Ir(s)": [2.21]}, "own_bonds_Å": {"C1–H2": 1.1, "C1–C3": 1.38, "C3–C4": 1.43, "C4–H5": 1.09, "C4–C6": 1.51, "C6–H7": 1.1, "C6–H8": 1.1}, "bader_charge_e": -1.03, "bader_charges_e": {"C1": -0.44, "H2": 0.07, "C3": -0.57, "C4": -0.05, "H5": 0.06, "C6": -0.12, "H7": 0.01, "H8": 0.01}, "work_function_eV": {"clean": 5.22, "with_it": 4.57}, "d_band_centre_of_the_bonded_atoms_when_clean_eV": -1.69, "largest_move_of_a_slab_atom_Å": 0.25, "wavenumbers_cm-1": "140 207 268 308 389 419 491 537 608 694 801 824 886 994 1037 1076 1100 1245 1405 1493 2941 2992 3005 3038", "poses_and_their_eV_above_it_on_the_structures_mesh": [["C to 2 Al and 1 Ir (×2); C to 1 Ir (×2)", 0.0], ["C to 2 Al and 1 Ir (×2)", 0.25], ["C to 2 Ir; C to 1 Al and 1 Ir; C to 1 Al; C to 1 Ir", 0.31], ["C to 2 Al and 1 Ir (×2); C to 1 Ir (×2)", 0.4], ["C to 2 Al and 1 Ir; C to 1 Al and 1 Ir; C to 1 Ir (×2)", 0.44]], "structure_Å": "C1 0.00 0.00 1.40; H2 -0.49 0.07 2.38; C3 1.11 -0.81 1.34; C4 1.80 -1.91 1.94; H5 2.61 -1.73 2.65; C6 1.07 -3.24 1.98; H7 1.66 -3.99 2.52; H8 0.09 -3.14 2.48; Al(s) -0.35 -1.55 -0.19; Al(s) 1.62 1.05 -0.07; Ir(s) -1.04 0.98 -0.18; Ir(s) 2.38 -1.52 -0.16; Ir(s) 0.75 -3.89 -0.10"}, "run_times": ["a search for a fragment's poses with the learned potential PET-MAD (72 atoms): 275 s on 16 vCPUs (Intel Xeon).", "relaxations with a learned potential, and not DFT (72 atoms): 22 s on one shared H100.", "rev-vdW-DF2 relaxation of a slab, 6 runs (64 to 72 atoms): 18 to 74 s each on 16 vCPUs (AMD EPYC, Intel Xeon).", "rev-vdW-DF2 single point on a slab, with a search for lower electronic states, 3 runs (64 to 72 atoms): 13 to 160 s each on 16 vCPUs (AMD EPYC).", "r²SCAN+rVV10 single point on a slab, with a search for lower electronic states, 2 runs (64 to 72 atoms): 79 to 296 s each on 16 vCPUs (AMD EPYC, Intel Xeon).", "optB88-vdW single point on a slab, with a search for lower electronic states, 2 runs (64 to 72 atoms): 30 to 59 s each on 16 vCPUs (AMD EPYC).", "RPBE single point on a slab, with a search for lower electronic states, 2 runs (64 to 72 atoms): 19 to 26 s each on 16 vCPUs (AMD EPYC).", "rev-vdW-DF2 force constants of an adsorbate by finite differences in the DFT code, 2 runs (72 atoms): 233 to 467 s each on 16 vCPUs (AMD EPYC)."]}